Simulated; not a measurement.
{"formula": "Ba5Ge2Sb", "space_group": "I4/mcm", "property": "electric field gradients and quadrupole couplings", "method": {"name": "r²SCAN", "program": "dft", "known_error": "In our tests on 74 crystals, none a known magnet or with a U, 83 quadrupole couplings lay typically 10% from the measured ones, but small ones can be far off, and in four salts with nearly degenerate d orbitals Fe's Mössbauer splittings were mostly 1.6 to 3 times too large."}, "notes": ["The gradients are for atoms at rest. Vzz is the tensor's principal value of largest size. A coupling is the size of eQVzz/h, for the isotope's tabulated quadrupole moment Q (Stone, IAEA, INDC(NDS)-0833, 2021). A site's number counts its element's sites in the structure's order.", "Spin–orbit coupling is left out, which can move the gradients at and beside Sb. In our tests it moved some heavy elements' by next to nothing, and Bi's in Bi₂Se₃ by over half.", "The gradients are those of the magnetic state, whose order, uneven filling of the orbitals or slight distortion can give a site a gradient or an asymmetry that the structure's symmetry forbids. Where it makes a site's atoms differ, the largest is given. An NQR line leaves out the hyperfine field of that order, which would split it.", "The remaining notes are on the crystal's structure and ground state.", "r²SCAN can give a metal moments that are too large, or that the real one lacks, and can choose the wrong order."], "caution": "The crystal's structure or ground state is in some doubt; see the notes after the results.", "structure": {"cell": {"a": 8.819, "c": 16.217}, "sites": [["Ba", "4c", 0, 0, 0], ["Ba", "16l", 0.1728, 0.6728, 0.1408], ["Ge", "8h", 0.3912, 0.8912, 0], ["Sb", "4a", 0, 0, 0.25]], "relaxed_in": "r²SCAN", "starting_structure": "a calculated one from the Alexandria database"}, "values": {"sites": {"Ba1": {"Vzz_1e21_V_per_m2": 12.9, "asymmetry": 0.0, "isotope": "137Ba", "quadrupole_coupling_size_MHz": 73.5, "highest_NQR_line_MHz": 36.7}, "Ba2": {"Vzz_1e21_V_per_m2": 4.89, "asymmetry": 0.35, "isotope": "137Ba", "quadrupole_coupling_size_MHz": 27.9, "highest_NQR_line_MHz": 14.2}, "Ge": {"Vzz_1e21_V_per_m2": 12.8, "asymmetry": 0.12, "isotope": "73Ge", "quadrupole_coupling_size_MHz": 60.6, "highest_NQR_line_MHz": 10.1}, "Sb": {"Vzz_1e21_V_per_m2": 6.71, "asymmetry": 0.0, "Vzz_axis": "along c", "isotope": "121Sb", "quadrupole_coupling_size_MHz": 88.2, "highest_NQR_line_MHz": 26.4}}}, "ground_state": {"method": "r²SCAN", "program": "dft", "energy_above_hull_meV_per_atom": 8, "magnetic_order": "ferromagnetic", "kind_of_order_is_decided_in_this_method": false}, "notes_on_the_results": {"notes": ["By Löwdin's projections, Sb's p orbital along the axis of Vzz holds 1.30 electrons, and the two across it 1.35 each on average. These counts move charge from anions to cations, so they compare only between sites with like neighbours, and to about 0.03 electron. In our tests an imbalance of under 0.2 electron followed the gradient poorly.", "The remaining notes are on the crystal's structure and ground state.", "The magnetic order is undecided, since a rougher run with opposed spins, which are slight within the atomic spheres, ended near or below parallel spins and wasn't followed up."]}, "run_times": {"this_property": ["r²SCAN single point with electric field gradients (16 atoms, 75 k-points, spin-polarised): 28 s on 16 vCPUs (AMD EPYC).", "r²SCAN single point (16 atoms, 75 k-points, spin-polarised): 33 s on 16 vCPUs (AMD EPYC).", "Together these used 16 vCPU-minutes."]}}